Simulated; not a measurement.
{"material": "amorphous Ba₀.₇Al₀.₃O₁.₁₅ on 4H-SiC", "family": "amorphous insulators on GaN and silicon carbide", "design": {"channel": "4H-SiC", "host": "Ba", "guest": "Al", "share": 0.3, "nitrogen": 0}, "what": "one periodic stack of amorphous Ba₀.₇Al₀.₃O₁.₁₅ and 4H-SiC(0001), with two interfaces", "formula": "Al12Ba28C120H24O58Si120", "method": "Quenched from the melt with the learned potential PET-MAD, and partly relaxed in r²SCAN with the channel's inner planes held. The barriers use this stack's line-up, HSE06 edges for the channel, and dielectric-dependent PBE0 edges for the vibrating glass. The channel is two mirrored halves, whose backs are capped with hydrogen and face each other across a gap.", "check_against_measurements": {"summary": "Barriers for holes were compared with 18 photoemission values from three groups, mostly of simple oxides on GaN. A change of insulator within one group's values was 0.63 eV off, against 1.03 eV for predicting no change, but among the metal oxides alone it was hardly better than predicting no change. Barriers for electrons failed the same check (1.6 eV off, no better than no change), and oxynitrides, the interface's own dipole and the other properties are unchecked.", "properties": {"barrier for holes": {"bar": "missed, with an error in a change of 0.63 eV, where 0.5 was allowed and predicting no change gives 1.03", "least_change_taken_as_resolved": "0.65 eV"}}, "failed": {"barrier for electrons": "an error in a change of 1.63 eV, against a bar of 0.50 and 1.60 for predicting no change"}}, "known_limit": "Against 12 measured cases on GaN and SiC, ten of this method's conduction edges were within about 0.8 eV, as often high as low. MgO's was about 3 eV too low, and that of an oxide of Al and Ti 1.5 eV too high. So a change in the barrier for electrons between insulators was no better than predicting none.", "caveats": ["By our own rule, a cell is partly crystallised if its cations' strongest Bragg peak is over half a perfect crystal's. Glassy ones have 0.15 to 0.4 of it, and some lie between.", "The hybrid's gaps of these glasses can miss those of real films by about 2 eV either way. Silica's is 9.9 eV against a measured 8.9 (Afanas'ev and Stesmans, 2000), and MgO's barriers on GaN are 2.3 eV for holes and 0.1 for electrons, against a measured 1.2 and 2.8 (Supardan and colleagues, 2019)."], "quench_ps": 13.8, "partly_crystallised": false, "strongest_bragg_peak_of_the_cations": 0.29, "barriers_ev": {"electrons": 0.172, "holes": 1.418}, "r2scan_gap_at_one_k_point_ev": 1.836, "largest_force_left_ev_angstrom": 0.064, "structure_from_learned_potential": {"lattice_angstrom": [[9.228, 5.328, 0.0], [-9.228, 5.328, 0.0], [0.0, 0.0, 48.977]], "sites_fractional": [["Si", 0.997, 0.5023, 0.5596], ["Si", 0.1646, 0.8369, 0.5592], ["Si", 0.0038, 0.0054, 0.5576], ["Si", 0.1684, 0.3386, 0.5597], ["Si", 0.3264, 0.6693, 0.5599], ["Si", 0.3369, 0.1742, 0.5598], ["Si", 0.5032, 0.5042, 0.5625], ["Si", 0.6661, 0.8355, 0.5623], ["Si", 0.4998, 0.0014, 0.5494], ["Si", 0.6651, 0.3333, 0.5593], ["Si", 0.8345, 0.6734, 0.5616], ["Si", 0.8365, 0.1665, 0.5615], ["C", 0.1635, 0.6694, 0.546], ["C", 0.3329, 0.0044, 0.5467], ["C", 0.171, 0.1734, 0.5458], ["C", 0.3355, 0.506, 0.5481], ["C", 0.498, 0.8323, 0.5471], ["C", 0.501, 0.3376, 0.547], ["C", 0.6666, 0.6705, 0.548], ["C", 0.8323, 0.0004, 0.5472], ["C", 0.6696, 0.1675, 0.5462], ["C", 0.8315, 0.5026, 0.5473], ["C", 0.0006, 0.8366, 0.5463], ["C", 0.9993, 0.3355, 0.5475], ["Si", 0.1653, 0.6662, 0.508], ["Si", 0.332, 0.0009, 0.5072], ["Si", 0.1677, 0.1686, 0.5079], ["Si", 0.3338, 0.5008, 0.5089], ["Si", 0.5, 0.8315, 0.5075], ["Si", 0.5001, 0.3352, 0.5085], ["Si", 0.6669, 0.6673, 0.5092], ["Si", 0.833, 0.9996, 0.5086], ["Si", 0.6687, 0.1679, 0.5073], ["Si", 0.8329, 0.5012, 0.5086], ["Si", 0.9991, 0.8328, 0.5081], ["Si", 1.0, 0.3334, 0.5086], ["C", 0.1667, 0.5, 0.4954], ["C", 0.3333, 0.8333, 0.4954], ["C", 0.1667, 1.0, 0.4954], ["C", 0.3333, 0.3333, 0.4954], ["C", 0.5, 0.6667, 0.4954], ["C", 0.5, 0.1667, 0.4954], ["C", 0.6667, 0.5, 0.4954], ["C", 0.8333, 0.8333, 0.4954], ["C", 0.6667, 1.0, 0.4954], ["C", 0.8333, 0.3333, 0.4954], ["C", 0.0, 0.6667, 0.4954], ["C", 0.0, 0.1667, 0.4954], ["Si", 0.1667, 0.5, 0.4567], ["Si", 0.3333, 0.8333, 0.4567], ["Si", 0.1667, 1.0, 0.4567], ["Si", 0.3333, 0.3333, 0.4567], ["Si", 0.5, 0.6667, 0.4567], ["Si", 0.5, 0.1667, 0.4567], ["Si", 0.6667, 0.5, 0.4567], ["Si", 0.8333, 0.8333, 0.4567], ["Si", 0.6667, 1.0, 0.4567], ["Si", 0.8333, 0.3333, 0.4567], ["Si", 0.0, 0.6667, 0.4567], ["Si", 0.0, 0.1667, 0.4567], ["C", 0.1667, 0.6667, 0.4438], ["C", 0.3333, 0.0, 0.4438], ["C", 0.1667, 0.1667, 0.4438], ["C", 0.3333, 0.5, 0.4438], ["C", 0.5, 0.8333, 0.4438], ["C", 0.5, 0.3333, 0.4438], ["C", 0.6667, 0.6667, 0.4438], ["C", 0.8333, 0.0, 0.4438], ["C", 0.6667, 0.1667, 0.4438], ["C", 0.8333, 0.5, 0.4438], ["C", 0.0, 0.8333, 0.4438], ["C", 0.0, 0.3333, 0.4438], ["Si", 0.1667, 0.6667, 0.4053], ["Si", 0.3333, 0.0, 0.4053], ["Si", 0.1667, 0.1667, 0.4053], ["Si", 0.3333, 0.5, 0.4053], ["Si", 0.5, 0.8333, 0.4053], ["Si", 0.5, 0.3333, 0.4053], ["Si", 0.6667, 0.6667, 0.4053], ["Si", 0.8333, 0.0, 0.4053], ["Si", 0.6667, 0.1667, 0.4053], ["Si", 0.8333, 0.5, 0.4053], ["Si", 0.0, 0.8333, 0.4053], ["Si", 0.0, 0.3333, 0.4053], ["C", 1.0, 0.5, 0.3926], ["C", 0.1667, 0.8333, 0.3926], ["C", 0.0, 0.0, 0.3926], ["C", 0.1667, 0.3333, 0.3926], ["C", 0.3333, 0.6667, 0.3926], ["C", 0.3333, 0.1667, 0.3926], ["C", 0.5, 0.5, 0.3926], ["C", 0.6667, 0.8333, 0.3926], ["C", 0.5, 1.0, 0.3926], ["C", 0.6667, 0.3333, 0.3926], ["C", 0.8333, 0.6667, 0.3926], ["C", 0.8333, 0.1667, 0.3926], ["Si", 1.0, 0.5, 0.3539], ["Si", 0.1667, 0.8333, 0.3539], ["Si", 0.0, 0.0, 0.3539], ["Si", 0.1667, 0.3333, 0.3539], ["Si", 0.3333, 0.6667, 0.3539], ["Si", 0.3333, 0.1667, 0.3539], ["Si", 0.5, 0.5, 0.3539], ["Si", 0.6667, 0.8333, 0.3539], ["Si", 0.5, 1.0, 0.3539], ["Si", 0.6667, 0.3333, 0.3539], ["Si", 0.8333, 0.6667, 0.3539], ["Si", 0.8333, 0.1667, 0.3539], ["C", 0.1667, 0.6667, 0.341], ["C", 0.3333, 0.0, 0.341], ["C", 0.1667, 0.1667, 0.341], ["C", 0.3333, 0.5, 0.341], ["C", 0.5, 0.8333, 0.341], ["C", 0.5, 0.3333, 0.341], ["C", 0.6667, 0.6667, 0.341], ["C", 0.8333, 0.0, 0.341], ["C", 0.6667, 0.1667, 0.341], ["C", 0.8333, 0.5, 0.341], ["C", 0.0, 0.8333, 0.341], ["C", 0.0, 0.3333, 0.341], ["H", 0.1667, 0.6667, 0.3192], ["H", 0.3333, 0.0, 0.3192], ["H", 0.1667, 0.1667, 0.3192], ["H", 0.3333, 0.5, 0.3192], ["H", 0.5, 0.8333, 0.3192], ["H", 0.5, 0.3333, 0.3192], ["H", 0.6667, 0.6667, 0.3192], ["H", 0.8333, 0.0, 0.3192], ["H", 0.6667, 0.1667, 0.3192], ["H", 0.8333, 0.5, 0.3192], ["H", 0.0, 0.8333, 0.3192], ["H", 0.0, 0.3333, 0.3192], ["Si", 0.0081, 0.5082, 0.0], ["Si", 0.1705, 0.8378, 0.001], ["Si", 0.0001, 0.0056, 0.9973], ["Si", 0.1695, 0.3379, 0.0082], ["Si", 0.3363, 0.6726, 0.999], ["Si", 0.337, 0.1698, 0.9997], ["Si", 0.4974, 0.4969, 0.9992], ["Si", 0.6694, 0.8412, 0.9981], ["Si", 0.5034, 0.0069, 0.9994], ["Si", 0.6709, 0.3394, 0.0016], ["Si", 0.8366, 0.671, 0.9971], ["Si", 0.836, 0.1723, 0.9979], ["C", 0.1714, 0.6711, 0.0136], ["C", 0.336, 0.0047, 0.0132], ["C", 0.1694, 0.1694, 0.0122], ["C", 0.3359, 0.506, 0.0131], ["C", 0.5016, 0.8379, 0.0118], ["C", 0.5006, 0.335, 0.0136], ["C", 0.6669, 0.6688, 0.0109], ["C", 0.8361, 0.0057, 0.0117], ["C", 0.6708, 0.1709, 0.013], ["C", 0.8396, 0.5063, 0.0122], ["C", 0.0014, 0.8387, 0.0115], ["C", 0.002, 0.3379, 0.0128], ["Si", 0.1675, 0.6677, 0.0516], ["Si", 0.3344, 0.001, 0.0514], ["Si", 0.1669, 0.1657, 0.0519], ["Si", 0.3347, 0.5022, 0.0522], ["Si", 0.5003, 0.8345, 0.0508], ["Si", 0.5003, 0.3335, 0.0516], ["Si", 0.6674, 0.6673, 0.0503], ["Si", 0.8332, 0.0003, 0.0505], ["Si", 0.6672, 0.1665, 0.0512], ["Si", 0.8347, 0.502, 0.0511], ["Si", 0.9991, 0.8339, 0.0506], ["Si", 0.9991, 0.3338, 0.0521], ["C", 0.1667, 0.5, 0.0642], ["C", 0.3333, 0.8333, 0.0642], ["C", 0.1667, 1.0, 0.0642], ["C", 0.3333, 0.3333, 0.0642], ["C", 0.5, 0.6667, 0.0642], ["C", 0.5, 0.1667, 0.0642], ["C", 0.6667, 0.5, 0.0642], ["C", 0.8333, 0.8333, 0.0642], ["C", 0.6667, 1.0, 0.0642], ["C", 0.8333, 0.3333, 0.0642], ["C", 0.0, 0.6667, 0.0642], ["C", 0.0, 0.1667, 0.0642], ["Si", 0.1667, 0.5, 0.1028], ["Si", 0.3333, 0.8333, 0.1028], ["Si", 0.1667, 1.0, 0.1028], ["Si", 0.3333, 0.3333, 0.1028], ["Si", 0.5, 0.6667, 0.1028], ["Si", 0.5, 0.1667, 0.1028], ["Si", 0.6667, 0.5, 0.1028], ["Si", 0.8333, 0.8333, 0.1028], ["Si", 0.6667, 1.0, 0.1028], ["Si", 0.8333, 0.3333, 0.1028], ["Si", 0.0, 0.6667, 0.1028], ["Si", 0.0, 0.1667, 0.1028], ["C", 0.1667, 0.6667, 0.1157], ["C", 0.3333, 0.0, 0.1157], ["C", 0.1667, 0.1667, 0.1157], ["C", 0.3333, 0.5, 0.1157], ["C", 0.5, 0.8333, 0.1157], ["C", 0.5, 0.3333, 0.1157], ["C", 0.6667, 0.6667, 0.1157], ["C", 0.8333, 0.0, 0.1157], ["C", 0.6667, 0.1667, 0.1157], ["C", 0.8333, 0.5, 0.1157], ["C", 0.0, 0.8333, 0.1157], ["C", 0.0, 0.3333, 0.1157], ["Si", 0.1667, 0.6667, 0.1542], ["Si", 0.3333, 0.0, 0.1542], ["Si", 0.1667, 0.1667, 0.1542], ["Si", 0.3333, 0.5, 0.1542], ["Si", 0.5, 0.8333, 0.1542], ["Si", 0.5, 0.3333, 0.1542], ["Si", 0.6667, 0.6667, 0.1542], ["Si", 0.8333, 0.0, 0.1542], ["Si", 0.6667, 0.1667, 0.1542], ["Si", 0.8333, 0.5, 0.1542], ["Si", 0.0, 0.8333, 0.1542], ["Si", 0.0, 0.3333, 0.1542], ["C", 1.0, 0.5, 0.167], ["C", 0.1667, 0.8333, 0.167], ["C", 0.0, 0.0, 0.167], ["C", 0.1667, 0.3333, 0.167], ["C", 0.3333, 0.6667, 0.167], ["C", 0.3333, 0.1667, 0.167], ["C", 0.5, 0.5, 0.167], ["C", 0.6667, 0.8333, 0.167], ["C", 0.5, 1.0, 0.167], ["C", 0.6667, 0.3333, 0.167], ["C", 0.8333, 0.6667, 0.167], ["C", 0.8333, 0.1667, 0.167], ["Si", 1.0, 0.5, 0.2056], ["Si", 0.1667, 0.8333, 0.2056], ["Si", 0.0, 0.0, 0.2056], ["Si", 0.1667, 0.3333, 0.2056], ["Si", 0.3333, 0.6667, 0.2056], ["Si", 0.3333, 0.1667, 0.2056], ["Si", 0.5, 0.5, 0.2056], ["Si", 0.6667, 0.8333, 0.2056], ["Si", 0.5, 1.0, 0.2056], ["Si", 0.6667, 0.3333, 0.2056], ["Si", 0.8333, 0.6667, 0.2056], ["Si", 0.8333, 0.1667, 0.2056], ["C", 0.1667, 0.6667, 0.2185], ["C", 0.3333, 0.0, 0.2185], ["C", 0.1667, 0.1667, 0.2185], ["C", 0.3333, 0.5, 0.2185], ["C", 0.5, 0.8333, 0.2185], ["C", 0.5, 0.3333, 0.2185], ["C", 0.6667, 0.6667, 0.2185], ["C", 0.8333, 0.0, 0.2185], ["C", 0.6667, 0.1667, 0.2185], ["C", 0.8333, 0.5, 0.2185], ["C", 0.0, 0.8333, 0.2185], ["C", 0.0, 0.3333, 0.2185], ["H", 0.1667, 0.6667, 0.2404], ["H", 0.3333, 0.0, 0.2404], ["H", 0.1667, 0.1667, 0.2404], ["H", 0.3333, 0.5, 0.2404], ["H", 0.5, 0.8333, 0.2404], ["H", 0.5, 0.3333, 0.2404], ["H", 0.6667, 0.6667, 0.2404], ["H", 0.8333, 0.0, 0.2404], ["H", 0.6667, 0.1667, 0.2404], ["H", 0.8333, 0.5, 0.2404], ["H", 0.0, 0.8333, 0.2404], ["H", 0.0, 0.3333, 0.2404], ["O", 0.3959, 0.4996, 0.7851], ["Ba", 0.1235, 0.14, 0.8472], ["Al", 0.1169, 0.5495, 0.8052], ["O", 0.2304, 0.686, 0.6983], ["O", 0.4243, 0.1921, 0.7116], ["O", 0.1276, 0.6565, 0.6419], ["O", 0.2289, 0.4533, 0.6646], ["Ba", 0.2205, 0.7645, 0.8661], ["O", 0.5125, 0.9509, 0.8228], ["Ba", 0.4226, 0.6187, 0.6318], ["Al", 0.1494, 0.682, 0.6074], ["Ba", 0.7383, 0.8589, 0.8445], ["O", 0.281, 0.7161, 0.7988], ["O", 0.5075, 0.0302, 0.9661], ["Ba", 0.4447, 0.2747, 0.8819], ["Ba", 0.3459, 0.1295, 0.6617], ["O", 0.3482, 0.1905, 0.7667], ["O", 0.7676, 0.6601, 0.7358], ["Al", 0.2977, 0.5621, 0.6939], ["O", 0.3897, 0.9119, 0.6569], ["O", 0.3898, 0.0348, 0.8635], ["Al", 0.51, 0.1888, 0.9535], ["Ba", 0.5638, 0.052, 0.6142], ["O", 0.0282, 0.4528, 0.776], ["Ba", 0.083, 0.2037, 0.6911], ["O", 0.1455, 0.6969, 0.9173], ["O", 0.5873, 0.8368, 0.7816], ["Ba", 0.6925, 0.0562, 0.9244], ["O", 0.8364, 0.6668, 0.964], ["Al", 0.3541, 0.491, 0.8206], ["O", 0.3253, 0.6665, 0.9654], ["O", 0.1861, 0.1757, 0.8985], ["O", 0.6562, 0.3066, 0.5915], ["Ba", 0.1367, 0.9606, 0.9288], ["O", 0.6403, 0.2343, 0.6512], ["O", 0.6504, 0.8415, 0.5951], ["Ba", 0.3663, 0.7229, 0.7486], ["O", 0.5633, 0.2169, 0.9201], ["O", 0.5067, 0.5018, 0.5955], ["O", 0.6678, 0.8529, 0.9652], ["O", 0.4665, 0.4755, 0.9669], ["O", 0.0455, 0.7892, 0.7824], ["Ba", 0.299, 0.9877, 0.8025], ["O", 0.4935, 0.6633, 0.6945], ["O", 0.6599, 0.3383, 0.9686], ["O", 0.0758, 0.8778, 0.8391], ["O", 0.898, 0.085, 0.8164], ["Ba", 0.6025, 0.4194, 0.8044], ["Ba", 0.1076, 0.2973, 0.9362], ["Al", 0.1759, 0.1766, 0.606], ["Ba", 0.706, 0.4735, 0.6264], ["O", 0.8317, 0.1631, 0.5943], ["O", 0.131, 0.1504, 0.6398], ["Al", 0.463, 0.7828, 0.8085], ["Ba", 0.9044, 0.5252, 0.7419], ["Ba", 0.7108, 0.1241, 0.7867], ["Al", 0.2131, 0.7808, 0.6696], ["Ba", 0.8695, 0.9121, 0.6283], ["Al", 0.1814, 0.683, 0.9512], ["Ba", 0.6108, 0.0673, 0.6894], ["Ba", 0.7903, 0.8257, 0.6998], ["O", 0.3436, 0.1654, 0.966], ["O", 0.9846, 0.0303, 0.7326], ["O", 0.6503, 0.2422, 0.8347], ["O", 0.1727, 0.8394, 0.5923], ["O", 0.0264, 0.0257, 0.5903], ["O", 0.3798, 0.3556, 0.8357], ["Ba", 0.902, 0.3057, 0.8541], ["O", 0.8533, 0.1968, 0.9655], ["O", 0.0128, 0.5911, 0.8278], ["O", 0.1805, 0.8288, 0.968], ["O", 0.0334, 0.5207, 0.9666], ["O", 0.3273, 0.1696, 0.5933], ["O", 0.3085, 0.6814, 0.5932], ["Ba", 0.8459, 0.4529, 0.9292], ["O", 0.4666, 0.6687, 0.834], ["O", 0.8258, 0.0564, 0.6697], ["O", 0.1267, 0.8795, 0.6807], ["Al", 0.476, 0.1753, 0.7455], ["O", 0.9271, 0.3009, 0.9053], ["Ba", 0.6284, 0.6552, 0.9382], ["Ba", 0.8332, 0.852, 0.7738], ["Al", 0.5593, 0.0694, 0.851], ["O", 0.1714, 0.3304, 0.5933], ["O", 0.1678, 0.4387, 0.8247], ["Ba", 0.1467, 0.2875, 0.7693], ["O", 0.2415, 0.4438, 0.7227], ["O", 0.0164, 0.0281, 0.9647], ["O", 0.4479, 0.999, 0.7503], ["O", 0.6776, 0.0396, 0.8712], ["O", 0.7919, 0.6792, 0.8162], ["O", 0.8421, 0.686, 0.5943], ["Al", 0.9752, 0.7294, 0.8165], ["Ba", 0.1635, 0.936, 0.7321], ["O", 0.6541, 0.3116, 0.7546], ["Ba", 0.9869, 0.3344, 0.6337], ["Ba", 0.4978, 0.4685, 0.7337], ["O", 0.008, 0.5175, 0.5932]]}, "structure_after_r2scan": {"lattice_angstrom": [[9.228, 5.328, 0.0], [-9.228, 5.328, 0.0], [0.0, 0.0, 48.977]], "sites_fractional": [["Si", 0.996, 0.4976, 0.5592], ["Si", 0.1629, 0.8321, 0.5597], ["Si", 0.0009, 0.0006, 0.5576], ["Si", 0.1665, 0.3331, 0.5601], ["Si", 0.3266, 0.6655, 0.5597], ["Si", 0.3348, 0.1701, 0.5601], ["Si", 0.5011, 0.5007, 0.5626], ["Si", 0.6661, 0.8323, 0.562], ["Si", 0.4985, 0.9984, 0.5502], ["Si", 0.6631, 0.3285, 0.5594], ["Si", 0.8317, 0.6658, 0.5617], ["Si", 0.8353, 0.1633, 0.561], ["C", 0.1631, 0.666, 0.5461], ["C", 0.3313, 0.0005, 0.547], ["C", 0.1688, 0.1688, 0.546], ["C", 0.3336, 0.5014, 0.5482], ["C", 0.4977, 0.8301, 0.5471], ["C", 0.4995, 0.3342, 0.5472], ["C", 0.6655, 0.6667, 0.5481], ["C", 0.8313, 0.9973, 0.5469], ["C", 0.6682, 0.1643, 0.546], ["C", 0.83, 0.4977, 0.5473], ["C", 0.9985, 0.8318, 0.5467], ["C", 0.9991, 0.3319, 0.5473], ["Si", 0.1652, 0.6658, 0.5081], ["Si", 0.3319, 0.0003, 0.5073], ["Si", 0.1676, 0.168, 0.508], ["Si", 0.3332, 0.4999, 0.509], ["Si", 0.5, 0.8315, 0.5075], ["Si", 0.4998, 0.3346, 0.5087], ["Si", 0.6669, 0.6667, 0.5093], ["Si", 0.8329, 0.999, 0.5086], ["Si", 0.6682, 0.1671, 0.5072], ["Si", 0.8324, 0.5002, 0.5087], ["Si", 0.9988, 0.8318, 0.5084], ["Si", 0.0001, 0.3326, 0.5086], ["C", 0.1667, 0.5, 0.4954], ["C", 0.3333, 0.8333, 0.4954], ["C", 0.1667, 1.0, 0.4954], ["C", 0.3333, 0.3333, 0.4954], ["C", 0.5, 0.6667, 0.4954], ["C", 0.5, 0.1667, 0.4954], ["C", 0.6667, 0.5, 0.4954], ["C", 0.8333, 0.8333, 0.4954], ["C", 0.6667, 1.0, 0.4954], ["C", 0.8333, 0.3333, 0.4954], ["C", 0.0, 0.6667, 0.4954], ["C", 0.0, 0.1667, 0.4954], ["Si", 0.1667, 0.5, 0.4567], ["Si", 0.3333, 0.8333, 0.4567], ["Si", 0.1667, 1.0, 0.4567], ["Si", 0.3333, 0.3333, 0.4567], ["Si", 0.5, 0.6667, 0.4567], ["Si", 0.5, 0.1667, 0.4567], ["Si", 0.6667, 0.5, 0.4567], ["Si", 0.8333, 0.8333, 0.4567], ["Si", 0.6667, 1.0, 0.4567], ["Si", 0.8333, 0.3333, 0.4567], ["Si", 0.0, 0.6667, 0.4567], ["Si", 0.0, 0.1667, 0.4567], ["C", 0.1667, 0.6667, 0.4438], ["C", 0.3333, 0.0, 0.4438], ["C", 0.1667, 0.1667, 0.4438], ["C", 0.3333, 0.5, 0.4438], ["C", 0.5, 0.8333, 0.4438], ["C", 0.5, 0.3333, 0.4438], ["C", 0.6667, 0.6667, 0.4438], ["C", 0.8333, 0.0, 0.4438], ["C", 0.6667, 0.1667, 0.4438], ["C", 0.8333, 0.5, 0.4438], ["C", 0.0, 0.8333, 0.4438], ["C", 0.0, 0.3333, 0.4438], ["Si", 0.1667, 0.6667, 0.4053], ["Si", 0.3333, 0.0, 0.4053], ["Si", 0.1667, 0.1667, 0.4053], ["Si", 0.3333, 0.5, 0.4053], ["Si", 0.5, 0.8333, 0.4053], ["Si", 0.5, 0.3333, 0.4053], ["Si", 0.6667, 0.6667, 0.4053], ["Si", 0.8333, 0.0, 0.4053], ["Si", 0.6667, 0.1667, 0.4053], ["Si", 0.8333, 0.5, 0.4053], ["Si", 0.0, 0.8333, 0.4053], ["Si", 0.0, 0.3333, 0.4053], ["C", 1.0, 0.5, 0.3926], ["C", 0.1667, 0.8333, 0.3926], ["C", 0.0, 0.0, 0.3926], ["C", 0.1667, 0.3333, 0.3926], ["C", 0.3333, 0.6667, 0.3926], ["C", 0.3333, 0.1667, 0.3926], ["C", 0.5, 0.5, 0.3926], ["C", 0.6667, 0.8333, 0.3926], ["C", 0.5, 1.0, 0.3926], ["C", 0.6667, 0.3333, 0.3926], ["C", 0.8333, 0.6667, 0.3926], ["C", 0.8333, 0.1667, 0.3926], ["Si", 1.0, 0.5, 0.3539], ["Si", 0.1667, 0.8333, 0.3539], ["Si", 0.0, 0.0, 0.3539], ["Si", 0.1667, 0.3333, 0.3539], ["Si", 0.3333, 0.6667, 0.3539], ["Si", 0.3333, 0.1667, 0.3539], ["Si", 0.5, 0.5, 0.3539], ["Si", 0.6667, 0.8333, 0.3539], ["Si", 0.5, 1.0, 0.3539], ["Si", 0.6667, 0.3333, 0.3539], ["Si", 0.8333, 0.6667, 0.3539], ["Si", 0.8333, 0.1667, 0.3539], ["C", 0.1667, 0.6667, 0.341], ["C", 0.3333, 0.0, 0.341], ["C", 0.1667, 0.1667, 0.341], ["C", 0.3333, 0.5, 0.341], ["C", 0.5, 0.8333, 0.341], ["C", 0.5, 0.3333, 0.341], ["C", 0.6667, 0.6667, 0.341], ["C", 0.8333, 0.0, 0.341], ["C", 0.6667, 0.1667, 0.341], ["C", 0.8333, 0.5, 0.341], ["C", 0.0, 0.8333, 0.341], ["C", 0.0, 0.3333, 0.341], ["H", 0.1667, 0.6667, 0.3192], ["H", 0.3333, 0.0, 0.3192], ["H", 0.1667, 0.1667, 0.3192], ["H", 0.3333, 0.5, 0.3192], ["H", 0.5, 0.8333, 0.3192], ["H", 0.5, 0.3333, 0.3192], ["H", 0.6667, 0.6667, 0.3192], ["H", 0.8333, 0.0, 0.3192], ["H", 0.6667, 0.1667, 0.3192], ["H", 0.8333, 0.5, 0.3192], ["H", 0.0, 0.8333, 0.3192], ["H", 0.0, 0.3333, 0.3192], ["Si", 0.0053, 0.5036, 0.0007], ["Si", 0.1696, 0.8342, 0.0009], ["Si", 0.9982, 0.0019, 0.9979], ["Si", 0.1685, 0.3357, 0.0083], ["Si", 0.335, 0.6693, 0.9994], ["Si", 0.3355, 0.167, 0.9996], ["Si", 0.496, 0.4945, 0.9996], ["Si", 0.6674, 0.8361, 0.998], ["Si", 0.5017, 0.0035, 0.9997], ["Si", 0.6678, 0.3355, 0.0014], ["Si", 0.8355, 0.6681, 0.9971], ["Si", 0.8337, 0.1683, 0.9981], ["C", 0.1696, 0.6682, 0.0138], ["C", 0.3342, 0.0015, 0.0132], ["C", 0.168, 0.1673, 0.0122], ["C", 0.3349, 0.5035, 0.0134], ["C", 0.501, 0.8353, 0.0119], ["C", 0.4992, 0.3326, 0.0136], ["C", 0.6664, 0.6661, 0.011], ["C", 0.8337, 0.0018, 0.0118], ["C", 0.6692, 0.1684, 0.013], ["C", 0.8369, 0.5028, 0.0121], ["C", 0.0009, 0.8356, 0.0115], ["C", 0.0002, 0.3341, 0.0131], ["Si", 0.1673, 0.6673, 0.0517], ["Si", 0.334, 0.0004, 0.0513], ["Si", 0.1668, 0.1657, 0.0519], ["Si", 0.3343, 0.5015, 0.0523], ["Si", 0.5001, 0.834, 0.0507], ["Si", 0.5, 0.3329, 0.0515], ["Si", 0.6673, 0.6666, 0.0502], ["Si", 0.8325, 0.9995, 0.0505], ["Si", 0.6669, 0.166, 0.0511], ["Si", 0.8341, 0.5013, 0.0509], ["Si", 0.999, 0.8332, 0.0505], ["Si", 0.9989, 0.333, 0.0522], ["C", 0.1667, 0.5, 0.0642], ["C", 0.3333, 0.8333, 0.0642], ["C", 0.1667, 1.0, 0.0642], ["C", 0.3333, 0.3333, 0.0642], ["C", 0.5, 0.6667, 0.0642], ["C", 0.5, 0.1667, 0.0642], ["C", 0.6667, 0.5, 0.0642], ["C", 0.8333, 0.8333, 0.0642], ["C", 0.6667, 1.0, 0.0642], ["C", 0.8333, 0.3333, 0.0642], ["C", 0.0, 0.6667, 0.0642], ["C", 0.0, 0.1667, 0.0642], ["Si", 0.1667, 0.5, 0.1028], ["Si", 0.3333, 0.8333, 0.1028], ["Si", 0.1667, 1.0, 0.1028], ["Si", 0.3333, 0.3333, 0.1028], ["Si", 0.5, 0.6667, 0.1028], ["Si", 0.5, 0.1667, 0.1028], ["Si", 0.6667, 0.5, 0.1028], ["Si", 0.8333, 0.8333, 0.1028], ["Si", 0.6667, 1.0, 0.1028], ["Si", 0.8333, 0.3333, 0.1028], ["Si", 0.0, 0.6667, 0.1028], ["Si", 0.0, 0.1667, 0.1028], ["C", 0.1667, 0.6667, 0.1157], ["C", 0.3333, 0.0, 0.1157], ["C", 0.1667, 0.1667, 0.1157], ["C", 0.3333, 0.5, 0.1157], ["C", 0.5, 0.8333, 0.1157], ["C", 0.5, 0.3333, 0.1157], ["C", 0.6667, 0.6667, 0.1157], ["C", 0.8333, 0.0, 0.1157], ["C", 0.6667, 0.1667, 0.1157], ["C", 0.8333, 0.5, 0.1157], ["C", 0.0, 0.8333, 0.1157], ["C", 0.0, 0.3333, 0.1157], ["Si", 0.1667, 0.6667, 0.1542], ["Si", 0.3333, 0.0, 0.1542], ["Si", 0.1667, 0.1667, 0.1542], ["Si", 0.3333, 0.5, 0.1542], ["Si", 0.5, 0.8333, 0.1542], ["Si", 0.5, 0.3333, 0.1542], ["Si", 0.6667, 0.6667, 0.1542], ["Si", 0.8333, 0.0, 0.1542], ["Si", 0.6667, 0.1667, 0.1542], ["Si", 0.8333, 0.5, 0.1542], ["Si", 0.0, 0.8333, 0.1542], ["Si", 0.0, 0.3333, 0.1542], ["C", 1.0, 0.5, 0.167], ["C", 0.1667, 0.8333, 0.167], ["C", 0.0, 0.0, 0.167], ["C", 0.1667, 0.3333, 0.167], ["C", 0.3333, 0.6667, 0.167], ["C", 0.3333, 0.1667, 0.167], ["C", 0.5, 0.5, 0.167], ["C", 0.6667, 0.8333, 0.167], ["C", 0.5, 1.0, 0.167], ["C", 0.6667, 0.3333, 0.167], ["C", 0.8333, 0.6667, 0.167], ["C", 0.8333, 0.1667, 0.167], ["Si", 1.0, 0.5, 0.2056], ["Si", 0.1667, 0.8333, 0.2056], ["Si", 0.0, 0.0, 0.2056], ["Si", 0.1667, 0.3333, 0.2056], ["Si", 0.3333, 0.6667, 0.2056], ["Si", 0.3333, 0.1667, 0.2056], ["Si", 0.5, 0.5, 0.2056], ["Si", 0.6667, 0.8333, 0.2056], ["Si", 0.5, 1.0, 0.2056], ["Si", 0.6667, 0.3333, 0.2056], ["Si", 0.8333, 0.6667, 0.2056], ["Si", 0.8333, 0.1667, 0.2056], ["C", 0.1667, 0.6667, 0.2185], ["C", 0.3333, 0.0, 0.2185], ["C", 0.1667, 0.1667, 0.2185], ["C", 0.3333, 0.5, 0.2185], ["C", 0.5, 0.8333, 0.2185], ["C", 0.5, 0.3333, 0.2185], ["C", 0.6667, 0.6667, 0.2185], ["C", 0.8333, 0.0, 0.2185], ["C", 0.6667, 0.1667, 0.2185], ["C", 0.8333, 0.5, 0.2185], ["C", 0.0, 0.8333, 0.2185], ["C", 0.0, 0.3333, 0.2185], ["H", 0.1667, 0.6667, 0.2404], ["H", 0.3333, 0.0, 0.2404], ["H", 0.1667, 0.1667, 0.2404], ["H", 0.3333, 0.5, 0.2404], ["H", 0.5, 0.8333, 0.2404], ["H", 0.5, 0.3333, 0.2404], ["H", 0.6667, 0.6667, 0.2404], ["H", 0.8333, 0.0, 0.2404], ["H", 0.6667, 0.1667, 0.2404], ["H", 0.8333, 0.5, 0.2404], ["H", 0.0, 0.8333, 0.2404], ["H", 0.0, 0.3333, 0.2404], ["O", 0.369, 0.42, 0.7852], ["Ba", 0.0933, 0.0657, 0.846], ["Al", 0.0911, 0.4713, 0.8063], ["O", 0.2135, 0.6374, 0.6984], ["O", 0.4008, 0.1243, 0.7127], ["O", 0.13, 0.6267, 0.6409], ["O", 0.2177, 0.4145, 0.6636], ["Ba", 0.1994, 0.6962, 0.8677], ["O", 0.4849, 0.8669, 0.826], ["Ba", 0.4138, 0.6108, 0.6334], ["Al", 0.15, 0.6709, 0.6068], ["Ba", 0.7114, 0.787, 0.8443], ["O", 0.2557, 0.6365, 0.7993], ["O", 0.5046, 0.0241, 0.9665], ["Ba", 0.4085, 0.1972, 0.8821], ["Ba", 0.3317, 0.0867, 0.661], ["O", 0.3128, 0.106, 0.7673], ["O", 0.7406, 0.5928, 0.7357], ["Al", 0.275, 0.507, 0.6945], ["O", 0.3876, 0.8677, 0.6577], ["O", 0.3761, 0.9605, 0.8678], ["Al", 0.5049, 0.18, 0.9534], ["Ba", 0.5705, 0.0377, 0.6142], ["O", 0.9906, 0.3674, 0.7785], ["Ba", 0.0537, 0.1492, 0.6902], ["O", 0.13, 0.6679, 0.9184], ["O", 0.5647, 0.7616, 0.7838], ["Ba", 0.6791, 0.0302, 0.9259], ["O", 0.8374, 0.6669, 0.9636], ["Al", 0.3275, 0.4101, 0.8206], ["O", 0.324, 0.6605, 0.9659], ["O", 0.1449, 0.1108, 0.8979], ["O", 0.6522, 0.297, 0.5916], ["Ba", 0.0765, 0.8982, 0.9299], ["O", 0.6277, 0.2093, 0.6526], ["O", 0.6524, 0.8378, 0.5949], ["Ba", 0.3539, 0.6636, 0.7486], ["O", 0.5636, 0.2052, 0.9202], ["O", 0.502, 0.4974, 0.5957], ["O", 0.6646, 0.8405, 0.965], ["O", 0.4651, 0.4747, 0.9672], ["O", 0.0174, 0.7066, 0.7831], ["Ba", 0.2755, 0.9088, 0.8025], ["O", 0.4701, 0.6051, 0.6982], ["O", 0.6538, 0.3319, 0.9684], ["O", 0.0569, 0.8038, 0.8395], ["O", 0.8739, 0.0043, 0.8148], ["Ba", 0.5783, 0.344, 0.8054], ["Ba", 0.0965, 0.2591, 0.9359], ["Al", 0.1694, 0.1636, 0.6065], ["Ba", 0.6793, 0.4524, 0.6265], ["O", 0.8289, 0.1593, 0.5938], ["O", 0.1237, 0.1215, 0.6401], ["Al", 0.4359, 0.7022, 0.81], ["Ba", 0.8805, 0.4633, 0.746], ["Ba", 0.686, 0.0509, 0.7881], ["Al", 0.2086, 0.7404, 0.6698], ["Ba", 0.8652, 0.8802, 0.6278], ["Al", 0.1764, 0.6691, 0.9522], ["Ba", 0.5947, 0.0273, 0.6904], ["Ba", 0.7569, 0.7617, 0.6997], ["O", 0.3416, 0.1622, 0.966], ["O", 0.9565, 0.9644, 0.7319], ["O", 0.6243, 0.1616, 0.8349], ["O", 0.1694, 0.8299, 0.593], ["O", 0.0188, 0.0174, 0.5905], ["O", 0.3513, 0.273, 0.8353], ["Ba", 0.8825, 0.2415, 0.8549], ["O", 0.8491, 0.1905, 0.9655], ["O", 0.9895, 0.515, 0.8293], ["O", 0.1796, 0.8205, 0.9678], ["O", 0.0292, 0.5114, 0.9675], ["O", 0.3231, 0.1624, 0.5936], ["O", 0.3109, 0.6765, 0.5931], ["Ba", 0.8443, 0.4255, 0.9294], ["O", 0.4404, 0.5854, 0.8349], ["O", 0.7963, 0.9904, 0.6707], ["O", 0.121, 0.8391, 0.6792], ["Al", 0.4503, 0.1052, 0.7467], ["O", 0.9161, 0.2686, 0.9049], ["Ba", 0.6244, 0.6416, 0.9375], ["Ba", 0.8121, 0.7804, 0.7745], ["Al", 0.5395, 0.9938, 0.8529], ["O", 0.167, 0.3197, 0.5939], ["O", 0.1423, 0.359, 0.8251], ["Ba", 0.1164, 0.2122, 0.7689], ["O", 0.21, 0.3811, 0.7222], ["O", 0.0114, 0.021, 0.9653], ["O", 0.4336, 0.9337, 0.7515], ["O", 0.6649, 0.9716, 0.8728], ["O", 0.769, 0.6036, 0.8181], ["O", 0.8345, 0.6671, 0.5947], ["Al", 0.9519, 0.6528, 0.8177], ["Ba", 0.1399, 0.8739, 0.7305], ["O", 0.6251, 0.2452, 0.7565], ["Ba", 0.986, 0.3287, 0.6324], ["Ba", 0.4698, 0.3992, 0.7345], ["O", 0.0078, 0.5095, 0.5926]]}, "definitions": "The barrier for holes is the channel's valence edge less the insulator's, and that for electrons is the insulator's conduction edge less the channel's. By our own rule, the glass's valence edge passes over one filled level for every 20 anions, which in oxides usually puts it 0.2 to 0.7 eV under the highest, and with nitrogen can put it further. Its conduction edge passes over up to as many empty levels that are spread over fewer than ten atoms.", "run_times": ["r²SCAN and HSE06 on the channel's crystal (8 atoms): 8 s on 16 vCPUs (Intel Xeon).", "melt, quench and vibrations of the glass with PET-MAD, 6 runs (99 atoms): 1,815 to 1,906 s each on 4 vCPUs (AMD EPYC).", "r²SCAN relaxation of the glass in the DFT code, 6 runs (99 atoms): 139 to 745 s each on 16 vCPUs (AMD EPYC, Intel Xeon).", "levels of the glass in the DFT code, once with HSE06 and twice with dielectric-dependent PBE0, 6 runs (99 atoms): 243 to 497 s each on 16 vCPUs (AMD EPYC, Intel Xeon).", "melt and quench of the insulator on the channel with PET-MAD, 10 runs (266 atoms): 918 to 1,415 s each on 16 vCPUs (AMD EPYC).", "r²SCAN relaxation of the stack in the DFT code, 10 runs (362 atoms): 272 to 415 s each on 16 vCPUs (AMD EPYC)."]}